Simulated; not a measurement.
{"formula": "SrAu2InAl", "space_group": "P4/nmm", "property": "surface energy and work function", "of": {"face": "(0 0 1)", "terminations": ["half a plane of Au, with Sr at 1.12 Å beneath it as cut", "half a plane of Au, with 2 In at 1.72 Å beneath it as cut"]}, "method": {"name": "r²SCAN on a slab", "program": "dft", "known_error": "In our r²SCAN tests, work functions were 0.2 eV too low on average and up to 0.7 (37 faces of 16 crystals), and five elements' mean surface energies within 21% of measurement; compounds' are untested."}, "notes": ["The surface stress is rough: in our test on one face of a metal, it went from 0.8 to 1.9 N/m with the mesh and the thickness.", "The cut leaves half of one plane on each side, and a face that ends in a whole plane can have very different values.", "The cut breaks 19.1 Sr–In (3.65 Å), 9.5 Au–In (2.86 Å), 9.5 Sr–Au (3.43 Å) and 2.4 Au–Al (2.52 Å) bonds per nm², for the two new faces together.", "The slab's two sides differ, so its energy and stress are their means, and any pair of numbers is in the order of the terminations.", "The slab is bare and stoichiometric. A learned potential (PET-OMat) chose its cut and starting positions, from which r²SCAN relaxed it, with its middle held. A reconstruction may have been missed, and no other thickness was tried.", "The values leave out spin–orbit coupling."], "structure": {"origin_choice": 2, "cell": {"a": 4.581, "c": 10.913}, "sites": [["Sr", "2c", 0.25, 0.25, 0.2398], ["Au", "2a", 0.75, 0.25, 0], ["Au", "2c", 0.25, 0.25, 0.6575], ["In", "2b", 0.75, 0.25, 0.5], ["Al", "2c", 0.25, 0.25, 0.8881]], "relaxed_in": "r²SCAN", "starting_structure": "a calculated one from the Open Quantum Materials Database", "slab": {"atoms": 20, "thickness_A": 10.9, "surface_cell": {"a": 6.48, "b": 6.48, "gamma": 90.0}}}, "values": {"mean_surface_energy_J_per_m2": 0.99, "work_function_eV": [3.2, 4.49], "mean_tensile_surface_stress_averaged_over_directions_N_per_m": -0.2, "outer_atoms_move_out_from_slab_middle_A": [{"Au": -0.15}, {"Au": -0.7}]}, "ground_state": {"method": "r²SCAN", "program": "dft", "energy_above_hull_meV_per_atom": 0, "magnetic_order": "none"}, "notes_on_the_results": {"notes": ["Another cut of this face gives 0.94 J/m², as the mean of its two sides."]}, "run_times": {"this_property": ["The learned potential PET-OMat, first guess at the structure, which DFT may not use (10 atoms): 8 s on 4 vCPUs (AMD EPYC).", "The learned potential PET-OMat, screening and relaxations of candidate slabs, 3 runs (at most 112 atoms): from 24 s (1 face) to 6.2 min (13 faces) on 16 vCPUs, summing to 7.4 min.", "r²SCAN relaxation in a fixed cell, 4 runs (cell with vacuum): from 12 s (10 atoms, 64 k-points, 4 steps) to 3.0 min (40 atoms, 18 k-points, 6 steps) on 16 vCPUs (Intel Xeon), summing to 5.0 min.", "r²SCAN single point, 7 runs: from 12 s (20 atoms, 486 k-points) to 44 s (40 atoms, 45 k-points, cell with vacuum) on 16 vCPUs, summing to 2.8 min.", "r²SCAN single point (10 atoms, 144 k-points, cell with vacuum): 41 s on 4 vCPUs (Intel Xeon).", "Together these used 4.1 vCPU-hours.", "These runs were for 4 cuts of its faces together."]}}